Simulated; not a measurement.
{"material": "amorphous SiO₂/largely crystalline HfO₂ with an oxide layer of B, at 3.6×10¹⁴ cations/cm²", "family": "thinner and thicker dipole layers between amorphous silica and largely crystalline hafnia", "design": {"dopant": "B", "codopant": null, "share": 50, "cations": 4}, "added_cations_1e14_per_cm2": {"B": 3.63}, "method": "Learned potentials made this structure. NEP89 quenched the two films, and PET-MAD relaxed them, and then, with every mass set to 25 u, melted the middle of the stack at 5000 K, held it at 3200 K for 4.5 ps, cooled it to 1400 K in 9 ps and then to 100 K, and relaxed it. r²SCAN at 500 eV (PAW, Γ point, dipole correction) then relaxed it for up to 12 steps, towards 0.12 eV/Å. Atoms tagged 0 stayed where the potentials put them, and those tagged 2 moved as one body. The undoped stacks' and crystalline oxides' values were calculated beforehand in the DFT code, with the same PAW files. A threshold shift is the vacuum step of a blank, which is the same stack with a layer of HfO₂, less this stack's. The blank's layer has as many cations as this one. What HSE06 adds to the blank is taken from a blank with eight. No cell was tested for whether bonds still join the silica to the hafnia.", "check_against_measurements": "At this dose the method failed its check. With La, Al and Y, mean shifts from the blank were 0.165 V off, where predicting no shift gives 0.166, though the three came out in the measured order. From the stack with no layer, which wasn't the check's zero, they were 0.05 V off. The measured values were interpolated or scaled from other doses, and the other elements and quantities are unchecked at this one. No measured shift was compared for B.", "limits": "There is no silicon channel, gate metal or fixed charge, and the layer was put at the interface by hand. The potentials have no explicit long-range electrostatics. PET-MAD's energies favour large dipoles more than r²SCAN's do, so it probably exaggerates differences between layers. The slab's free faces can set its gap. The melt's height is fixed by an assumed volume for each oxide, which the added thickness mostly repeats.", "note": "This is one small glass. Its step scatters from glass to glass by 0.6 to 1.2 V, depending on the layer, so only the mean of many is a prediction. A state's shares are as the DFT code divides it among the atoms, and another division would give other shares.", "zero_of_the_shifts": "The blank only adds HfO₂ to HfO₂, which should shift nothing, yet its vacuum step lies 0.21 ± 0.05 V from that of the stack with no layer, for an unknown cause. So the zero of these shifts is unsure by about that much, and those from the blank were mostly more negative than the measured ones. This layer's mean shift is negative from the blank and positive from the stack with no layer, so the calculation doesn't show which way it moves a threshold.", "threshold_shift_of_all_cells_V": {"mean": -0.098, "standard_error": 0.08, "cells": 127, "mean_from_the_stack_with_no_layer": 0.111}, "r2SCAN": {"vacuum_step_hafnia_less_silica_eV": -2.162, "slab_gap_eV": 4.25, "highest_filled_state_shares": {"O": 0.96, "Si": 0.02, "Hf": 0.01, "B": 0.02}, "lowest_empty_state_shares": {"O": 0.39, "Si": 0.0, "Hf": 0.61, "B": 0.0}, "threshold_shift_V": 0.699, "largest_force_left_eV_per_angstrom": 0.096, "dopants": {"B": {"effective_coordination_number": 3.16, "oxygen_bond_angstrom": 1.397, "share_of_its_oxygens_on_Si": 0.25, "share_of_its_oxygens_on_Hf": 0.83}}, "Si_O_Si_bridges": 43, "oxygens_on_one_Si": 10, "O_O_bonds": 0}, "structure_from_the_learned_potentials": {"cell_angstrom": [10.5, 10.5, 28.0], "elements": "O Si O Si O O Si Si O Si O Si O O O O Si O O O O Si Si O O O Si O O O O O Si O O O O Si O O O O Si O O Si Si Si O O O Si O O Si O O O O O O Si Si O O O O O Si Si Si Si O O O O O Hf O Hf O Hf O O O O Hf O O O Hf O O O Hf Hf O O O O O Hf O O O Hf O O O O O Hf Hf Hf Hf Hf Hf O O Hf O O O O Hf Hf O Hf O O Hf O Hf O O O O Hf Hf Hf O O O O O O B B O B O O O B", "tags": "1100011110000011101010000110011010101000100101000000110010011111111111001212111211112212122112111112212212221221121221222122121222221111221212111111111111", "positions_angstrom": [[2.341, 9.256, 13.367], [6.357, 5.175, 12.566], [5.775, 4.204, 5.743], [0.482, 7.724, 6.386], [7.397, 4.171, 7.752], [2.796, 3.686, 10.194], [5.84, 0.885, 10.107], [10.116, 3.404, 15.452], [9.925, 4.766, 14.587], [7.151, 4.893, 6.306], [1.87, 5.605, 8.621], [2.647, 4.184, 8.632], [4.549, 8.046, 6.644], [10.038, 4.964, 7.617], [6.616, 2.293, 9.736], [10.046, 6.682, 12.779], [5.87, 7.102, 10.08], [0.224, 9.252, 5.842], [7.39, 7.738, 10.023], [6.677, 8.81, 7.757], [5.804, 3.705, 12.501], [1.114, 0.074, 6.294], [10.056, 5.0, 5.986], [2.691, 8.866, 8.547], [0.391, 0.531, 7.662], [1.482, 5.176, 11.893], [2.039, 3.684, 11.646], [0.072, 7.45, 7.961], [1.223, 1.496, 5.513], [10.26, 6.044, 10.16], [0.455, 10.35, 11.893], [8.544, 4.627, 5.482], [3.734, 9.435, 9.699], [0.797, 4.043, 5.506], [3.059, 3.448, 12.95], [3.434, 2.932, 5.797], [7.004, 10.269, 10.037], [5.918, 7.465, 7.275], [4.088, 4.281, 7.896], [10.306, 6.548, 5.504], [6.624, 5.936, 16.444], [8.363, 1.619, 7.847], [0.286, 5.98, 8.642], [0.946, 2.503, 11.638], [2.669, 10.062, 6.347], [9.057, 5.829, 13.71], [9.507, 0.617, 8.47], [7.537, 9.067, 9.102], [5.611, 6.534, 8.567], [2.092, 7.518, 6.334], [8.942, 9.605, 8.574], [4.738, 3.371, 6.7], [9.1, 1.584, 12.449], [9.881, 1.236, 9.922], [7.131, 2.637, 8.237], [1.788, 3.089, 7.759], [1.338, 7.827, 11.361], [5.706, 2.26, 7.47], [6.842, 6.506, 6.338], [8.233, 6.89, 14.646], [4.624, 0.21, 9.196], [10.341, 1.301, 11.468], [6.657, 6.872, 15.051], [4.73, 8.259, 10.266], [3.892, 10.33, 16.93], [5.854, 6.029, 11.268], [5.214, 1.058, 11.549], [2.789, 9.949, 10.882], [1.7, 9.32, 11.879], [0.539, 6.438, 11.542], [1.808, 2.898, 6.122], [3.081, 8.616, 6.982], [0.485, 2.136, 14.817], [1.955, 8.991, 22.514], [2.0, 2.724, 18.916], [5.455, 8.989, 22.51], [0.224, 3.649, 16.974], [3.72, 6.582, 18.395], [8.47, 5.18, 18.63], [3.706, 2.592, 22.076], [2.157, 5.337, 18.755], [3.55, 1.3, 18.337], [7.142, 0.332, 16.788], [4.44, 3.496, 14.847], [3.708, 4.061, 20.685], [7.207, 4.06, 20.694], [5.398, 4.226, 16.518], [1.964, 6.548, 22.459], [1.851, 0.074, 18.786], [0.205, 4.064, 20.698], [7.205, 2.587, 22.081], [8.978, 0.256, 18.757], [5.506, 0.448, 18.827], [8.955, 6.547, 22.466], [5.674, 9.407, 17.003], [0.286, 1.87, 18.456], [7.982, 5.116, 12.729], [8.944, 9.991, 14.913], [7.713, 8.35, 17.534], [1.959, 3.74, 22.506], [7.209, 1.335, 20.495], [8.376, 1.219, 14.236], [3.714, 6.59, 20.5], [0.198, 1.338, 20.5], [8.635, 2.74, 15.531], [5.458, 5.179, 20.982], [0.203, 9.31, 20.701], [7.208, 6.588, 20.504], [8.943, 2.832, 18.757], [3.704, 9.309, 20.694], [8.953, 3.739, 22.514], [2.298, 3.979, 17.209], [4.96, 2.022, 13.203], [3.707, 7.841, 22.087], [1.824, 9.465, 17.035], [0.205, 7.843, 22.094], [8.955, 5.18, 20.99], [5.945, 8.271, 15.381], [5.457, 1.296, 22.446], [7.206, 7.84, 22.09], [3.704, 1.335, 20.495], [0.138, 8.506, 17.072], [7.208, 9.307, 20.696], [5.457, 6.545, 22.46], [9.093, 9.643, 16.825], [0.204, 2.592, 22.084], [5.48, 5.403, 18.828], [5.456, 10.423, 20.977], [0.207, 6.59, 20.509], [8.953, 8.991, 22.518], [1.954, 10.427, 20.983], [5.453, 3.738, 22.507], [7.032, 6.715, 18.399], [5.352, 7.97, 18.388], [6.453, 1.281, 14.184], [3.85, 5.387, 16.747], [1.954, 1.3, 22.451], [8.954, 10.427, 20.984], [7.317, 1.424, 18.421], [1.958, 5.18, 20.984], [4.296, 2.995, 17.619], [8.952, 1.297, 22.457], [3.452, 0.835, 13.887], [7.027, 3.402, 17.69], [5.859, 5.983, 13.94], [0.093, 0.725, 16.779], [3.141, 3.795, 14.338], [2.55, 10.402, 14.101], [2.857, 7.891, 17.264], [1.127, 1.28, 15.761], [1.639, 10.498, 15.191], [2.126, 1.865, 16.636], [2.176, 4.234, 15.122], [8.184, 3.898, 18.315]]}, "structure_after_r2SCAN": {"cell_angstrom": [10.5, 10.5, 28.0], "elements": "O Si O Si O O Si Si O Si O Si O O O O Si O O O O Si Si O O O Si O O O O O Si O O O O Si O O O O Si O O Si Si Si O O O Si O O Si O O O O O O Si Si O O O O O Si Si Si Si O O O O O Hf O Hf O Hf O O O O Hf O O O Hf O O O Hf Hf O O O O O Hf O O O Hf O O O O O Hf Hf Hf Hf Hf Hf O O Hf O O O O Hf Hf O Hf O O Hf O Hf O O O O Hf Hf Hf O O O O O O B B O B O O O B", "tags": "1100011110000011101010000110011010101000100101000000110010011111111111001212111211112212122112111112212212221221121221222122121222221111221212111111111111", "positions_angstrom": [[2.239, 9.269, 13.369], [6.191, 5.161, 12.518], [5.775, 4.204, 5.743], [0.482, 7.724, 6.386], [7.397, 4.171, 7.752], [2.725, 3.711, 10.208], [5.813, 0.881, 10.084], [9.798, 3.433, 15.404], [9.714, 4.825, 14.581], [7.151, 4.893, 6.306], [1.87, 5.605, 8.621], [2.647, 4.184, 8.632], [4.549, 8.046, 6.644], [10.038, 4.964, 7.617], [6.598, 2.29, 9.733], [9.86, 6.702, 12.747], [5.84, 7.124, 10.067], [0.224, 9.252, 5.842], [7.366, 7.746, 10.036], [6.677, 8.81, 7.757], [5.632, 3.694, 12.444], [1.114, 0.074, 6.294], [10.056, 5.0, 5.986], [2.691, 8.866, 8.547], [0.391, 0.531, 7.662], [1.363, 5.216, 11.93], [1.913, 3.732, 11.626], [0.072, 7.45, 7.961], [1.223, 1.496, 5.513], [10.206, 6.031, 10.144], [0.408, 10.413, 11.919], [8.544, 4.627, 5.482], [3.704, 9.448, 9.703], [0.797, 4.043, 5.506], [2.928, 3.466, 12.915], [3.434, 2.932, 5.797], [6.98, 10.269, 10.026], [5.918, 7.465, 7.275], [4.088, 4.281, 7.896], [10.306, 6.548, 5.504], [6.349, 5.925, 16.376], [8.363, 1.619, 7.847], [0.286, 5.98, 8.642], [0.803, 2.573, 11.63], [2.669, 10.062, 6.347], [8.854, 5.869, 13.68], [9.507, 0.617, 8.47], [7.537, 9.067, 9.102], [5.611, 6.534, 8.567], [2.092, 7.518, 6.334], [8.942, 9.605, 8.574], [4.738, 3.371, 6.7], [8.953, 1.589, 12.381], [9.859, 1.243, 9.911], [7.131, 2.637, 8.237], [1.788, 3.089, 7.759], [1.206, 7.853, 11.381], [5.706, 2.26, 7.47], [6.842, 6.506, 6.338], [7.992, 6.914, 14.607], [4.587, 0.219, 9.181], [10.249, 1.333, 11.464], [6.405, 6.861, 14.984], [4.71, 8.282, 10.265], [3.558, 10.312, 16.852], [5.755, 6.024, 11.22], [5.154, 1.034, 11.521], [2.729, 9.929, 10.879], [1.616, 9.339, 11.87], [0.408, 6.463, 11.55], [1.808, 2.898, 6.122], [3.081, 8.616, 6.982], [0.13, 2.134, 14.772], [1.611, 8.964, 22.432], [1.673, 2.712, 18.866], [5.111, 8.962, 22.428], [-0.092, 3.641, 16.924], [3.38, 6.579, 18.312], [8.146, 5.15, 18.582], [3.362, 2.565, 21.994], [1.822, 5.333, 18.691], [3.22, 1.277, 18.258], [6.799, 0.31, 16.721], [4.257, 3.499, 14.828], [3.364, 4.034, 20.604], [6.864, 4.033, 20.613], [5.098, 4.241, 16.521], [1.62, 6.521, 22.377], [1.51, 0.048, 18.704], [-0.139, 4.037, 20.616], [6.861, 2.56, 21.999], [8.635, 0.22, 18.679], [5.17, 0.414, 18.754], [8.611, 6.52, 22.384], [5.339, 9.387, 16.93], [-0.022, 1.843, 18.377], [7.809, 5.104, 12.715], [8.63, 10.018, 14.84], [7.386, 8.338, 17.487], [1.615, 3.713, 22.424], [6.866, 1.308, 20.413], [8.159, 1.261, 14.143], [3.37, 6.562, 20.418], [-0.146, 1.311, 20.418], [8.303, 2.81, 15.44], [5.114, 5.152, 20.901], [-0.141, 9.283, 20.619], [6.864, 6.561, 20.422], [8.632, 2.797, 18.687], [3.36, 9.282, 20.612], [8.61, 3.712, 22.432], [1.976, 3.972, 17.16], [4.77, 2.023, 13.126], [3.363, 7.814, 22.005], [1.479, 9.452, 16.936], [-0.139, 7.816, 22.012], [8.612, 5.152, 20.908], [5.661, 8.244, 15.326], [5.113, 1.268, 22.364], [6.862, 7.813, 22.008], [3.36, 1.308, 20.413], [-0.195, 8.483, 16.939], [6.864, 9.28, 20.614], [5.113, 6.518, 22.378], [8.755, 9.62, 16.737], [-0.14, 2.564, 22.002], [5.147, 5.374, 18.73], [5.112, 10.396, 20.895], [-0.136, 6.563, 20.427], [8.61, 8.964, 22.436], [1.61, 10.4, 20.901], [5.109, 3.71, 22.425], [6.711, 6.702, 18.326], [5.025, 7.94, 18.306], [6.236, 1.298, 14.139], [3.524, 5.387, 16.684], [1.61, 1.272, 22.369], [8.61, 10.4, 20.902], [6.988, 1.394, 18.344], [1.615, 5.153, 20.902], [3.952, 2.976, 17.554], [8.608, 1.27, 22.375], [3.202, 0.921, 13.857], [6.701, 3.381, 17.658], [5.642, 5.977, 13.858], [-0.249, 0.694, 16.695], [2.962, 3.758, 14.307], [2.334, 10.455, 14.067], [2.509, 7.885, 17.199], [0.789, 1.267, 15.698], [1.35, 10.526, 15.098], [1.755, 1.84, 16.62], [1.954, 4.128, 15.073], [7.869, 3.866, 18.269]]}, "run_times": ["melt and quench of 2 cells with the learned potential PET-MAD, 64 runs (154 atoms): 2,157 to 5,452 s each on 4 vCPUs (AMD EPYC, Intel Xeon).", "r²SCAN relaxation, 128 runs (154 atoms): 102 to 802 s each on 16 vCPUs (AMD EPYC, Intel Xeon).", "HSE06 single point, 4 runs (154 atoms): 323 to 417 s each on 16 vCPUs (AMD EPYC)."]}